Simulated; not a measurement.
{"formula": "Cs2KGdF6", "space_group": "I4/m", "property": "electric field gradients and quadrupole couplings", "method": {"name": "r²SCAN", "program": "dft", "known_error": "In our tests on 74 crystals, none a known magnet or with a U, 83 quadrupole couplings lay typically 10% from the measured ones, but small ones can be far off, and in four salts with nearly degenerate d orbitals Fe's Mössbauer splittings were mostly 1.6 to 3 times too large."}, "notes": ["The gradients are for atoms at rest. Vzz is the tensor's principal value of largest size. A coupling is the size of eQVzz/h, for the isotope's tabulated quadrupole moment Q (Stone, IAEA, INDC(NDS)-0833, 2021). A site's number counts its element's sites in the structure's order.", "Spin–orbit coupling is left out, which can move the gradients at and beside Gd. In our tests it moved some heavy elements' by next to nothing, and Bi's in Bi₂Se₃ by over half.", "The gradient at Gd is less sure than the known error says: in our tests on three metals, Gd's was 0.4 to 1.6 times the measured one.", "The gradients are those of the magnetic state, whose order, uneven filling of the orbitals or slight distortion can give a site a gradient or an asymmetry that the structure's symmetry forbids. Where it makes a site's atoms differ, the largest is given. An NQR line leaves out the hyperfine field of that order, which would split it.", "The remaining notes are on the crystal's structure and ground state.", "The gap of a halide in r²SCAN is typically 25 to 35% too narrow, by our tests.", "r²SCAN can choose the wrong magnetic order, or give one to a crystal that really has none."], "caution": "The crystal's structure or ground state is in some doubt; see the notes after the results.", "values": {"sites": {"Cs": {"Vzz_1e21_V_per_m2": -4.62, "asymmetry": 0.0, "isotope": "133Cs", "quadrupole_coupling_size_MHz": 0.383, "highest_NQR_line_MHz": 0.082}, "K": {"Vzz_1e21_V_per_m2": 0.146, "asymmetry": 0.0, "Vzz_axis": "along c (towards a neighbouring F)", "isotope": "39K", "quadrupole_coupling_size_MHz": 0.212, "highest_NQR_line_MHz": 0.106}, "Gd": {"Vzz_1e21_V_per_m2": 0.61, "asymmetry": 0.0, "isotope": "155Gd", "quadrupole_coupling_size_MHz": 18.6, "highest_NQR_line_MHz": 9.31}, "F1": {"Vzz_1e21_V_per_m2": 0.0}, "F2": {"Vzz_1e21_V_per_m2": -0.29, "asymmetry": 0.79}}}, "structure": {"cell": {"a": 6.675, "c": 9.617}, "sites": [["Cs", "4d", 0, 0.5, 0.25], ["K", "2a", 0, 0, 0], ["Gd", "2b", 0, 0, 0.5], ["F", "4e", 0, 0, 0.2693], ["F", "8h", 0.2242, 0.3154, 0]], "relaxed_in": "r²SCAN", "starting_structure": "a calculated one from the Open Quantum Materials Database"}, "ground_state": {"method": "r²SCAN", "program": "dft", "energy_above_hull_meV_per_atom": 0, "magnetic_order": "ferromagnetic", "kind_of_order_is_decided_in_this_method": false}, "notes_on_the_results": {"notes": ["At F1, Vzz is under 0.005 in size, and is counted as zero.", "The remaining notes are on the crystal's structure and ground state.", "The crystal's relaxation began in space group P-1 with 10 atoms in the primitive cell, and ended within 0.03 Å of the higher symmetry of space group I4/m.", "The magnetic order is undecided, since the lowest states are too close to rank with confidence."]}, "run_times": {"this_property": ["r²SCAN single point with electric field gradients (10 atoms, 6×6×6 k-mesh, spin-polarised): 32 s on 16 vCPUs (AMD EPYC)."]}}